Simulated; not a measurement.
{"formula": "Sc6FeCo5", "space_group": "Immm", "property": "magnetic ground state among collinear orders", "method": {"name": "r²SCAN", "program": "dft", "known_error": "On metals of V to Ni other than oxides and halides in our tests, it told rightly whether a magnet has a net moment or is an antiferromagnet in 82 of 96, made strong magnets' net moments 14% too large on average, and gave moments to 13 of 22 that have no magnetic order. Its competing phases and elements may have used any of our builds. Put on one zero, their energies agreed within 0.13 meV per atom in nine of ten, but about one magnetic run in fifty ended in another state."}, "notes": ["The moments are spins alone, and a site's is that within a sphere whose radius is about 0.4 of its atom's shortest bond.", "A label such as Co1 counts that element's sites, in the structure's order.", "r²SCAN puts the magnetic metals Cr, Fe and Co too low in energy beside many of their compounds, so one that has been made can seem unstable, most of all where that element is among its competing phases.", "Plain r²SCAN's moments in the antiferromagnetic metals that we tested were about right where the measured ones are large, but 1 to 2 μB too high where those are about 2 μB or less. Plain r²SCAN also gives moments, small or large, to many metals that have no magnetic order."], "caution": "Some of these results are doubtful; see the notes after them.", "structure": {"cell": {"a": 4.418, "b": 6.415, "c": 13.259}, "sites": [["Sc", "4g", 0, 0.256, 0], ["Sc", "8l", 0, 0.2469, 0.3325], ["Fe", "2b", 0, 0.5, 0.5], ["Co", "2c", 0.5, 0.5, 0], ["Co", "4i", 0, 0, 0.1643], ["Co", "4j", 0.5, 0, 0.3325]], "relaxed_in": "r²SCAN", "starting_structure": "a calculated one from the Alexandria database"}, "values": {"magnetic_order": "antiferromagnetic", "kind_of_order_is_decided_in_this_method": true, "net_moment_μB_per_formula_unit": 0.0, "site_moments_μB": {"Fe": [2.28, -2.28], "Co1": [1.18, -1.18], "Co2": [1.22, -1.22], "Co3": [1.19, -1.19]}, "list_of_orders": [{"order": "parallel spins", "energy_meV_per_magnetic_atom": 0}, {"order": "the ground state's order (spins opposed in half of the Co2–Fe pairs at 3.12 Å, none of the Co1–Fe pairs at 3.19 Å and 3/5 of the Co3–Fe pairs at 4.49 Å)", "energy_meV_per_magnetic_atom": 8.8}, {"order": "spins opposed in none of the Co2–Fe pairs at 3.12 Å, all of the Co1–Fe pairs at 3.19 Å and 4/5 of the Co3–Fe pairs at 4.49 Å", "energy_meV_per_magnetic_atom": 18.5}, {"order": "Co opposed to Fe (spins opposed in all of the Co2–Fe pairs at 3.12 Å, all of the Co1–Fe pairs at 3.19 Å and all of the Co3–Fe pairs at 4.49 Å)", "energy_meV_per_magnetic_atom": 57}]}, "ground_state": {"method": "r²SCAN", "program": "dft", "energy_above_hull_meV_per_atom": 48}, "notes_on_the_results": {"notes": ["By their coarse meshes of k-points, the list's energies can be several meV off.", "Spins are opposed in half of the Co2–Fe pairs at 3.10 Å and in half of the Co1–Co3 pairs at 3.13 Å. The spins form alternating (101) layers, 1.4 Å apart.", "This is the lowest state found from 31 collinear starts. The list's distances and energies, per Fe or Co atom, are from rougher runs with fewer k-points, on the structure relaxed from parallel spins. With the two compared states relaxed and with the full k-points, this state lies 5.0 meV per Fe or Co atom below parallel spins. The list leaves out further states, from +28 up.", "In its magnetic order, a distortion strains the crystal by up to 1.2%, which is averaged out in the structure that is given."]}}